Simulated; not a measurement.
{"formula": "Lu2Mn2O7", "space_group": "Fd-3m", "property": "magnetic ground state among collinear orders", "method": {"name": "r²SCAN+U (U = 1.7 eV on Mn)", "program": "dft", "known_error": "On oxides and halides with a U in our tests, it told rightly whether a magnet has a net moment or is an antiferromagnet in 158 of 184, missed measured ordered moments by 0.3 μB on average, and gave an order to 10 of 11 that really have none. Its competing phases and elements may have used one too. Put on one zero, their energies agreed within 0.13 meV per atom in nine of ten, but about one magnetic run in fifty ended in another state."}, "notes": ["The moments are spins alone, and a site's is that within a sphere whose radius is about 0.4 of its atom's shortest bond.", "A label such as O2 counts that element's sites, in the structure's order.", "In our tests on oxides, the gap in r²SCAN with a U missed measured ones by 0.5 eV on average, and was about as often too wide as too narrow."], "caution": "Some of these results are doubtful; see the notes after them.", "structure": {"origin_choice": 2, "cell": {"a": 9.811}, "sites": [["Lu", "16c", 0, 0, 0], ["Mn", "16d", 0.5, 0.5, 0.5], ["O", "8a", 0.125, 0.125, 0.125], ["O", "48f", 0.4195, 0.125, 0.125]], "relaxed_in": "r²SCAN+U (U = 1.7 eV on Mn)", "starting_structure": "a calculated one from the Materials Project"}, "values": {"magnetic_order": "ferromagnetic", "kind_of_order_is_decided_in_this_method": true, "net_moment_μB_per_formula_unit": 6.0, "magnetisation_T": 0.59, "site_moments_μB": {"Mn": 2.69, "O2": -0.04}, "list_of_orders": [{"order": "parallel spins", "energy_meV_per_magnetic_atom": 0}, {"order": "spins opposed in 1/4 of the Mn–Mn pairs at 3.47 Å and half at 6.01 Å", "energy_meV_per_magnetic_atom": 5.5}, {"order": "spins opposed in 1/3 of the Mn–Mn pairs at 3.47 Å and 2/3 at 6.01 Å", "energy_meV_per_magnetic_atom": 7.6}, {"order": "spins opposed in 2/3 of the Mn–Mn pairs at 3.47 Å and 2/3 at 6.01 Å", "energy_meV_per_magnetic_atom": 16.7}]}, "measured": ["Measured: saturation moment per atom 0.4727 μB (powder, 5 K, magnetization versus field)."], "ground_state": {"method": "r²SCAN+U", "program": "dft", "energy_above_hull_meV_per_atom": 0}, "notes_on_the_results": {"notes": ["By their coarse meshes of k-points, the list's energies can be several meV off.", "This is the lowest state found from six collinear starts. The list's distances and energies, per Mn, are from rougher runs with fewer k-points, on the structure relaxed from parallel spins. With the two compared states relaxed and with the full k-points, the best other state lies 5.2 meV per Mn higher. The list leaves out further states, from +16.8 up."]}}